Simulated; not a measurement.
{"material": "amorphous Ta₇₉Ga₂₁ oxide", "nominal_atomic_percent": {"Ga": 6.38, "O": 69.6, "Ta": 24.01}, "how_its_cells_were_made": "The learned potential PET-MAD-S 1.6 cooled 6 melts of about 99 atoms (starting temperature 4100 to 4400 K) at 90 to 96 K/ps, with its pressure corrected to DFT's, to 45% of their starting temperature, and then to 300 K in a few ps. VASP, in r²SCAN+rVV10 without spin, then relaxed each glass's atoms and volume at 0 K. Springs kept the hot anions from pairing. So fast a quench leaves more disorder than a real glass has, and the composition may really crystallise or unmix.", "cell": "Number 4 of 6. One cell's values scatter about the glass's.", "atoms_in_the_cell": {"Ga": 6, "O": 69, "Ta": 24}, "structure": {"method": "A learned potential's quench, last relaxed in r²SCAN+rVV10 by our DFT code.", "cubic_cell_side_angstrom": 11.056, "positions_angstrom": {"Ga": [[1.9, 10.85, 7.16], [7.41, 3.73, 3.28], [7.35, 1.49, 5.44], [10.69, 4.89, 3.56], [3.25, 1.21, 2.34], [10.56, 5.23, 6.82]], "O": [[10.17, 7.54, 10.61], [2.8, 8.48, 3.19], [6.15, 9.15, 10.41], [5.09, 9.88, 5.04], [0.74, 0.96, 6.39], [3.53, 9.37, 0.19], [9.86, 10.86, 1.63], [4.19, 2.8, 2.13], [5.65, 8.58, 2.06], [0.72, 9.83, 10.97], [7.56, 0.59, 9.18], [6.59, 5.87, 5.99], [0.25, 8.32, 1.95], [3.55, 4.96, 3.9], [7.6, 3.07, 6.29], [8.78, 4.53, 4.09], [8.68, 5.38, 6.95], [4.94, 4.75, 0.14], [6.2, 5.6, 8.92], [8.92, 0.72, 5.71], [2.15, 1.37, 3.75], [1.19, 5.95, 3.3], [5.11, 4.09, 6.66], [2.41, 3.95, 10.86], [3.55, 6.07, 1.67], [8.5, 8.4, 1.47], [7.39, 6.69, 3.43], [3.39, 0.64, 6.41], [4.69, 0.6, 10.9], [7.42, 1.92, 3.54], [0.16, 2.46, 10.19], [5.06, 8.48, 7.95], [6.92, 6.63, 0.0], [5.79, 4.31, 3.99], [7.76, 8.03, 8.54], [6.6, 2.73, 11.02], [9.79, 6.15, 2.35], [8.99, 2.27, 1.31], [0.26, 3.47, 4.63], [1.69, 6.74, 0.27], [4.2, 7.02, 9.69], [6.84, 10.15, 7.16], [0.49, 3.88, 7.52], [9.67, 9.83, 7.3], [5.65, 1.23, 6.07], [0.05, 3.92, 1.84], [8.69, 4.87, 0.38], [10.33, 6.03, 5.17], [9.16, 9.88, 10.15], [3.47, 6.37, 6.6], [8.18, 10.43, 3.63], [5.73, 2.84, 8.51], [10.93, 9.88, 4.65], [6.92, 0.07, 1.09], [10.85, 6.68, 7.88], [2.91, 2.69, 8.48], [4.93, 7.2, 4.43], [2.02, 0.12, 8.93], [2.23, 5.6, 9.0], [2.19, 0.99, 0.87], [7.99, 3.94, 9.11], [4.35, 10.74, 2.49], [3.03, 9.31, 6.99], [11.04, 4.91, 10.09], [4.83, 0.54, 8.39], [2.98, 3.13, 5.89], [6.7, 4.68, 1.78], [8.54, 8.13, 5.4], [1.74, 8.14, 8.98]], "Ta": [[3.24, 5.59, 10.78], [6.04, 1.42, 9.77], [10.08, 9.23, 0.67], [1.72, 7.23, 2.2], [6.92, 4.58, 10.59], [1.35, 3.58, 9.19], [1.47, 2.23, 5.21], [4.7, 4.53, 2.32], [0.41, 6.75, 9.59], [4.97, 10.35, 6.88], [4.26, 2.31, 7.14], [10.14, 3.5, 0.41], [8.16, 6.58, 1.73], [8.27, 0.62, 2.23], [9.31, 9.97, 5.26], [3.25, 7.61, 8.02], [7.06, 4.36, 7.43], [4.65, 5.49, 5.31], [2.28, 10.7, 10.69], [4.58, 8.83, 3.59], [6.22, 7.52, 9.44], [8.3, 9.9, 8.48], [5.26, 10.04, 0.82], [8.35, 6.32, 5.11]]}}, "density": {"method": "The volume that VASP's r²SCAN+rVV10 gave after the learned potential's quench.", "known_error": "It was 4% from the measured density (root mean square) in 45 oxide glasses and dense films.", "g_per_cm3": 7.21}, "thermal_conductivity": {"method": "Calculated by the harmonic theory of Allen and Feldman, in r²SCAN+rVV10 without spin, by our plane-wave PAW DFT code. That relaxed the cell's atoms again at its volume, to 0.003 eV/Å, and found its force constants by perturbation theory, at 500 eV and Γ. They were interpolated to 4×4×4 wavevectors, with the long-ranged forces of the Born charges. A mode's diffusivity sums its couplings to the others by the heat flux, and we gave that sum's delta function a Gaussian's standard deviation of 1.1 meV, which is four spacings of the lower half of the modes. The modes have Bose–Einstein statistics, and the structure is frozen at every temperature. Anharmonicity, the long free paths of sound waves, any electrons' heat and a film's interfaces are left out.", "known_error": "It usually reads low, and it failed its check on films. For about 55 bulk oxide glasses at room temperature, it gave a median 0.8 of the measured value, and 0.65 to 1.1 for eight in ten. About a quarter of those were measured as diffusivities, which we multiplied by our own heat capacities. For 19 oxide and nitride films the median was 0.8 too, but that range was 0.5 to 1.6, and it predicted the changes between one laboratory's films no better than assuming none. In–Zn and In–Ga–Zn oxides read 0.45 to 0.75, and no oxide of Hf or Zr could be checked. Other temperatures are nearly unchecked, and the cold values can be much lower still, as Si₃N₄'s was at 100 K.", "at_300_k_w_per_m_k": 0.622, "along_x_y_and_z_at_300_k_w_per_m_k": [0.563, 0.639, 0.664], "by_temperature_w_per_m_k": {"100 K": 0.328, "150 K": 0.437, "200 K": 0.516, "250 K": 0.576, "300 K": 0.622, "400 K": 0.683, "500 K": 0.72, "600 K": 0.743}}, "dielectric_response": {"method": "Perturbation theory in r²SCAN+rVV10 by our DFT code, on a shifted 2×2×2 mesh, with the ions' part from the harmonic modes at Γ. One soft mode can dominate that part in a cell.", "known_error": "These weren't themselves checked against measurements. In 356 oxide cells both constants were a median 2% above those of a method in VASP, whose static constant erred by about 25% against measured oxides. That one was 1.6 to 1.8 times too high for five of nine films with much La or Zr, and only 0.4 to 0.6 of the four highest measured constants, those of Nb₂O₅, SrTa₂O₆, LaLuO₃ and a bismuth borate.", "electronic_dielectric_constant": 4.04, "static_dielectric_constant": 15.8, "mean_born_charges_e": {"Ga": 3.37, "O": -2.3, "Ta": 5.78}}, "run_times": ["r²SCAN+rVV10 relaxation, perturbation theory with a field and Allen–Feldman sums in our DFT code (99 atoms): 516 s on 16 vCPUs (AMD EPYC)."]}